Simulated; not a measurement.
{"formula": "Co3RhGa4", "space_group": "Pmmm", "property": "altermagnetism and spin splitting", "method": {"name": "r²SCAN", "program": "dft", "known_error": "Its classing of a given order agreed with a second analysis for all 137 antiferromagnets in our tests, so it is as sure as the calculated order and structure."}, "notes": ["The remaining notes are on the crystal's structure and ground state.", "r²SCAN puts the magnetic metals Cr, Fe and Co too low in energy beside many of their compounds, so one that has been made can seem unstable, most of all where that element is among its competing phases.", "r²SCAN can give a metal moments that are too large, or that the real one lacks, and can choose the wrong order."], "caution": "The crystal's structure or ground state is in some doubt; see the notes after the results.", "values": {"is_altermagnet": false, "largest_spin_moment_within_a_sphere_μB": 0.89}, "structure": {"cell": {"a": 2.922, "b": 4.093, "c": 8.169}, "sites": [["Co", "1a", 0, 0, 0], ["Co", "2r", 0, 0.5, 0.2466], ["Rh", "1c", 0, 0, 0.5], ["Ga", "1f", 0.5, 0.5, 0], ["Ga", "1h", 0.5, 0.5, 0.5], ["Ga", "2s", 0.5, 0, 0.2398]], "relaxed_in": "r²SCAN", "starting_structure": "a calculated one from the Alexandria database"}, "ground_state": {"method": "r²SCAN", "program": "dft", "energy_above_hull_meV_per_atom": 15, "magnetic_order": "antiferromagnetic"}, "notes_on_the_results": {"notes": ["In the calculated order, spins are opposed in half of the Co1–Co2 pairs at 2.87 Å and in none of the Co1–Co1 pairs at 2.92 Å. An element's sites are numbered as they come in the structure. The real crystal's pattern can be another.", "It isn't an altermagnet, since a translation takes one spin's atoms to the other's, which makes the two spins' bands the same at every k-point. None of the orders that were searched is one.", "The remaining notes are on the crystal's structure and ground state.", "In its magnetic order, a distortion strains the crystal by up to 1.2% and shifts atoms by up to 0.02 Å, which is averaged out in the structure that is given."]}}